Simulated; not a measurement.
{"formula": "IrSi4P4", "space_group": "P1", "property": "plasma frequency and Fermi velocity", "method": {"name": "r²SCAN", "program": "The DFT code and BoltzTraP2 26.3.1", "known_error": "In our tests on 28 metals, its plasma frequencies missed the measured ones by 13% in the median and were mostly too high, most of all in the magnets Fe and FeSn, at 1.7 and 2.6 times the measured."}, "notes": ["BoltzTraP2 interpolated the bands from 2138 irreducible k-points. The sums over the Fermi surface are at 300 K, without spin–orbit coupling. The plasma frequency is Drude's, unscreened. All electrons are taken to have one mean free path λ, which isn't calculated. Correlations that make electrons heavier are left out."], "structure": {"cell": {"a": 4.952, "b": 5.688, "c": 6.163, "alpha": 84.43, "beta": 68.28, "gamma": 70.84}, "sites": [["Ir", "1a", 0, 0, 0], ["Si", "1a", 0.2274, 0.3574, 0.4318], ["Si", "1a", 0.3523, 0.5962, 0.8905], ["Si", "1a", 0.6699, 0.776, 0.2339], ["Si", "1a", 0.8393, 0.979, 0.6896], ["P", "1a", 0.1638, 0.0229, 0.3217], ["P", "1a", 0.3381, 0.2366, 0.7597], ["P", "1a", 0.6213, 0.4185, 0.1278], ["P", "1a", 0.7628, 0.648, 0.5737]], "relaxed_in": "r²SCAN", "starting_structure": "a calculated one from the Alexandria database"}, "values": {"plasma_frequency_eV": 3.03, "rms_fermi_velocity_1e5_m_per_s": 3.96, "resistivity_times_mean_free_path_1e-16_ohm_m2": 23.5, "lowest_plasma_frequency_eV": 2.22, "highest_plasma_frequency_eV": 3.77, "resistivity_times_mean_free_path_along_best_axis_1e-16_ohm_m2": 17.7, "resistivity_times_mean_free_path_along_worst_axis_1e-16_ohm_m2": 36.4}, "ground_state": {"method": "r²SCAN", "program": "dft", "energy_above_hull_meV_per_atom": 100, "magnetic_order": "none"}, "notes_on_the_results": {"notes": ["The plasma frequency is 3.77 eV at 25° from [1−1−1], 2.89 at 11° from [101] and 2.22 at 11° from [11−1], with a root mean square of 3.03. On their own k-mesh, these sums have 0.38 states per eV and atom at the Fermi level.", "The resistivity times λ is 17.7 × 10⁻¹⁶ Ω m² at 24° from [1−1−1], 22.9 at 16° from [101] and 36.4 at 15° from [11−1], with a harmonic mean of 23.5."]}, "run_times": {"this_property": ["r²SCAN single point with band energies, 5 runs (9 atoms, 320 k-points): from 13 s (bands at 282 k-points) to 29 s (bands at 2,138 k-points) on 16 vCPUs (AMD EPYC), summing to 94 s.", "BoltzTraP2, band interpolation and Boltzmann transport, 3 runs (9 atoms, 4 bands): from 3 s (282 irreducible k-points) to 21 s (2,138 irreducible k-points) on 4 vCPUs (AMD EPYC), summing to 28 s.", "Together these used 27 vCPU-minutes."]}}